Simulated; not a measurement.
{"material": "amorphous Hf₅₈Al₄₂ oxynitride with 7% N", "nominal_atomic_percent": {"Al": 15.39, "Hf": 21.25, "N": 4.44, "O": 58.93}, "how_its_cells_were_made": "The learned potential PET-MAD-S 1.6 cooled 6 melts of about 101 atoms (starting temperature 3700 to 4400 K) at 81 to 97 K/ps, with its pressure corrected to DFT's, to 45% of their starting temperature, and then to 300 K in a few ps. VASP, in r²SCAN+rVV10 without spin, then relaxed each glass's atoms and volume at 0 K. Springs kept the hot anions from pairing. So fast a quench leaves more disorder than a real glass has, and the composition may really crystallise or unmix.", "cell": "Number 1 of 6. One cell's values scatter about the glass's.", "atoms_in_the_cell": {"Al": 16, "Hf": 21, "N": 4, "O": 60}, "structure": {"method": "A learned potential's quench, last relaxed in r²SCAN+rVV10 by our DFT code.", "cubic_cell_side_angstrom": 10.448, "positions_angstrom": {"Al": [[7.19, 3.08, 0.17], [7.67, 2.9, 3.06], [2.86, 0.07, 7.12], [6.18, 9.89, 5.54], [3.26, 2.15, 2.0], [1.09, 1.23, 4.37], [10.22, 2.83, 8.24], [9.86, 4.08, 5.02], [1.22, 6.97, 5.93], [7.99, 5.91, 0.6], [5.31, 4.47, 2.76], [8.32, 0.83, 9.13], [1.59, 8.87, 9.05], [2.2, 7.11, 3.55], [3.24, 5.93, 8.84], [5.04, 2.36, 4.67]], "Hf": [[7.74, 2.04, 6.42], [8.86, 9.98, 3.56], [2.66, 2.91, 9.24], [10.11, 2.09, 0.9], [6.28, 7.67, 2.8], [9.39, 5.76, 7.32], [3.54, 9.88, 4.19], [9.75, 9.72, 6.84], [6.6, 5.34, 5.47], [4.23, 8.45, 10.23], [4.21, 7.74, 6.74], [9.03, 8.77, 0.34], [5.23, 1.03, 9.43], [9.44, 6.71, 3.19], [0.87, 6.17, 0.02], [6.85, 7.91, 8.37], [2.59, 4.36, 6.28], [6.06, 0.3, 2.04], [5.9, 4.79, 8.37], [1.67, 4.35, 3.03], [1.27, 9.79, 1.84]], "N": [[4.93, 6.82, 8.79], [10.05, 8.68, 2.16], [5.54, 9.41, 3.76], [7.4, 6.07, 7.5]], "O": [[4.36, 9.84, 6.13], [4.87, 5.85, 6.28], [1.7, 6.15, 2.03], [3.72, 3.1, 5.4], [3.68, 3.83, 2.58], [2.31, 0.76, 2.99], [10.39, 10.38, 4.93], [8.11, 8.09, 3.97], [5.73, 3.03, 9.4], [10.26, 7.68, 6.86], [6.2, 3.64, 4.14], [6.93, 1.17, 0.27], [0.59, 7.34, 4.3], [1.46, 3.17, 7.5], [6.3, 3.39, 1.76], [4.62, 1.43, 3.16], [9.43, 1.23, 7.56], [6.88, 1.13, 8.07], [8.43, 9.4, 8.52], [8.6, 2.84, 4.61], [8.75, 2.58, 9.57], [0.79, 2.32, 9.66], [4.67, 10.24, 0.71], [9.64, 6.24, 1.09], [2.54, 5.55, 4.46], [2.49, 7.3, 9.83], [1.09, 10.03, 7.72], [0.98, 3.0, 4.62], [7.68, 7.4, 10.16], [0.56, 5.25, 6.02], [2.45, 6.43, 7.24], [1.47, 2.84, 1.69], [7.55, 6.11, 2.28], [8.61, 5.6, 5.1], [2.36, 0.6, 5.48], [3.57, 1.29, 8.21], [6.53, 3.69, 6.71], [9.5, 0.26, 0.05], [2.81, 8.02, 5.19], [8.69, 3.24, 1.6], [6.22, 8.3, 6.45], [10.19, 4.8, 3.36], [6.06, 1.27, 5.51], [7.22, 4.79, 10.04], [5.63, 9.42, 9.06], [3.18, 8.95, 8.13], [10.34, 0.86, 2.57], [3.79, 4.33, 8.06], [7.41, 9.24, 1.71], [9.26, 3.67, 6.92], [8.02, 10.24, 5.64], [0.15, 8.01, 9.71], [3.7, 2.06, 0.31], [5.05, 7.5, 1.27], [5.46, 6.02, 3.69], [2.65, 8.64, 2.76], [7.62, 1.1, 3.05], [2.36, 4.82, 9.99], [2.1, 9.74, 0.08], [10.24, 5.23, 9.03]]}}, "density": {"method": "The volume that VASP's r²SCAN+rVV10 gave after the learned potential's quench.", "known_error": "It was 4% from the measured density (root mean square) in 45 oxide glasses and dense films.", "g_per_cm3": 7.57}, "thermal_conductivity": {"method": "Calculated by the harmonic theory of Allen and Feldman, in r²SCAN+rVV10 without spin, by our plane-wave PAW DFT code. That relaxed the cell's atoms again at its volume, to 0.003 eV/Å, and found its force constants by perturbation theory, at 500 eV and Γ. They were interpolated to 4×4×4 wavevectors, with the long-ranged forces of the Born charges. A mode's diffusivity sums its couplings to the others by the heat flux, and we gave that sum's delta function a Gaussian's standard deviation of 1.3 meV, which is four spacings of the lower half of the modes. The modes have Bose–Einstein statistics, and the structure is frozen at every temperature. Anharmonicity, the long free paths of sound waves, any electrons' heat and a film's interfaces are left out.", "known_error": "It usually reads low, and it failed its check on films. For about 55 bulk oxide glasses at room temperature, it gave a median 0.8 of the measured value, and 0.65 to 1.1 for eight in ten. About a quarter of those were measured as diffusivities, which we multiplied by our own heat capacities. For 19 oxide and nitride films the median was 0.8 too, but that range was 0.5 to 1.6, and it predicted the changes between one laboratory's films no better than assuming none. In–Zn and In–Ga–Zn oxides read 0.45 to 0.75, and no oxide of Hf or Zr could be checked. Other temperatures are nearly unchecked, and the cold values can be much lower still, as Si₃N₄'s was at 100 K.", "at_300_k_w_per_m_k": 0.869, "along_x_y_and_z_at_300_k_w_per_m_k": [0.885, 0.858, 0.862], "by_temperature_w_per_m_k": {"100 K": 0.37, "150 K": 0.54, "200 K": 0.681, "250 K": 0.789, "300 K": 0.869, "400 K": 0.971, "500 K": 1.03, "600 K": 1.07}}, "dielectric_response": {"method": "Perturbation theory in r²SCAN+rVV10 by our DFT code, on a shifted 2×2×2 mesh, with the ions' part from the harmonic modes at Γ. One soft mode can dominate that part in a cell.", "known_error": "These weren't themselves checked against measurements. In 356 oxide cells both constants were a median 2% above those of a method in VASP, whose static constant erred by about 25% against measured oxides. That one was 1.6 to 1.8 times too high for five of nine films with much La or Zr, and only 0.4 to 0.6 of the four highest measured constants, those of Nb₂O₅, SrTa₂O₆, LaLuO₃ and a bismuth borate.", "electronic_dielectric_constant": 4.06, "static_dielectric_constant": 17.3, "mean_born_charges_e": {"Al": 3.04, "Hf": 4.82, "N": -2.93, "O": -2.3}}, "run_times": ["r²SCAN+rVV10 relaxation, perturbation theory with a field and Allen–Feldman sums in our DFT code (101 atoms): 571 s on 16 vCPUs (AMD EPYC)."]}